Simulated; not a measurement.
{"fragment": "Rh(hfac)(CO)2", "formula": "RhC7HO4F6", "covered_by": "Si*, 16 in the cell, or 10.2 a nm²", "abbreviations": {"hfac": "hexafluoroacetylacetonate, C5HO2F6"}, "face": "Rh(111)", "about": "Part of a network of reactions for the thermal atomic layer deposition of Rh on itself. The slab was cut from the crystal at rev-vdW-DF2's lattice (a = 3.811 Å), and is 6.6 Å thick, with its lowest 50% of atoms held. In rev-vdW-DF2's tests of this slab with Cl, CO and an adatom, a finer k-mesh than the energies' moved an energy of adsorption by up to 0.01 eV (0.6%), a wider cell (where the site was the same) by 0.04 eV (2.1%), and more held layers by 0.06 eV (3.0%), where the percentages are of those energies' mean size. The clean slab has no moment in rev-vdW-DF2, but r²SCAN+rVV10 has a magnetic state that is 3 meV an atom lower, which isn't used.", "method": "Plane-wave PAW DFT in our DFT code. rev-vdW-DF2 made the structures and vibrations, from starts that learned potentials proposed, and r²SCAN+rVV10, optB88-vdW and RPBE are single points on those structures. optB88-vdW is close kin to rev-vdW-DF2, so their agreement shows little. RPBE has no dispersion, so it binds large fragments too weakly, to the slab and to each other. A star marks what is adsorbed. Energies are electronic, with no zero-point energy unless they say so. PET-MAD ran with D3 dispersion. The slab is Rh100, with its lowest 50 atoms held, in a cell of 1.57 nm² by 27.5 Å, with a dipole correction. Its k-mesh is 2×2 shifted for structures and 3×3 for energies, which are extrapolated from a Gaussian smearing of 0.2 eV. Each energy had a search for lower electronic states. rev-vdW-DF2's also tested for a magnet, and the other methods have spin only where it found one. In a bond or a structure the slab's atoms are marked (s) and the layer's (l), and z is from the slab's highest atom under the layer alone. Atoms count as bonded within 1.22 times the sum of their covalent radii plus 0.1 Å, and hollows of different stacking aren't told apart. Wavenumbers are with the slab held still, so by the reduced mass the stretch of a bond to one of its atoms is too low, by up to about half where that atom is much the lighter. The layer is held still too, so the stretch of a heavy atom's bond to one of its light atoms can be several times too low. The layer serves as the surface. Its atoms stay near their places in the lowest arrangement found in which all touch the slab, and none of the slab's moves by over about 1.8 Å. Each energy is taken against that layer alone. Whatever the equation names is added to the whole layer. Whether such a layer would form, or last at a process's temperature, isn't tested here.", "the_layer_alone_in_rev-vdW-DF2": {"copies_by_their_bonds": {"Si to 3 Rh": 16}, "contacts_of_bonding_length_between_copies": {"Si–Si": 19}}, "known_errors": ["Against 9 binding energies of H, O and small molecules on Ru, Rh and Ir, derived from measurements, the mean absolute error was 0.33 eV (29% of the mean size) in rev-vdW-DF2, 0.49 (43%) in r²SCAN+rVV10, 0.33 (29%) in optB88-vdW and 0.29 (25%) in RPBE. In rev-vdW-DF2, all of them were too strong. RPBE's error is mostly that of NH₃ and two alkanes, which it binds too weakly or not at all. In rev-vdW-DF2, 7 differences between them of over 0.2 eV (0.61 on average) were 25% off, and 100% had the right sign. So rev-vdW-DF2 missed our pass mark (0.2 eV and 25%, with differences under 50% off and 85% right in sign). Trends between faces are barely tested. No measured case had a halogen, a precursor or a large ligand, or was on Mo or a compound.", "In all 26 whole reactions that were checked against tabulated enthalpies (of metal halides, carbonyls and RuO₄), all four methods put the way from the gaseous precursor to the film too far uphill, by a mean 1.6 to 1.9 eV a molecule (47% to 57% of the mean size). Their spread doesn't show this error, and how it's shared among the steps is unknown.", "That check is of clean faces. Among spectators only two values were checked, water's binding among O on Ru and CO's barrier to burning among O on Rh (with 0.44 of a layer, against the measured 0.5), and the mean absolute error was 0.18 eV (20% of the mean size) in rev-vdW-DF2, 0.33 (37%) in r²SCAN+rVV10, 0.18 (21%) in optB88-vdW and 0.27 (30%) in RPBE. These are too few for a pass.", "A lower arrangement may exist. A fragment that is no step's reactant has seldom had such a start.", "Of 161 random states and tops on covered faces, a search twice as long from another seed found one lower by over 0.1 eV for 29 (18%), by 1.12 eV at most, and only a higher one for 25. It found one for 1 of the 2 that had none.", "In 14 random cases with no spin in the narrower cells, VASP's r²SCAN+rVV10 gave the saddles' heights over their two ends within 0.008 eV of this program's on average (1.0% of their mean size), and 0.04 eV at worst."], "search": "The learned potential PET-MAD relaxed 112 starts, and then 96 changes to the lowest. The starts brought the free molecule down onto the layer, and as that could bond its centre to the surface, 48 more were docked. Another learned potential relaxed the lowest again, with more starts. DFT relaxed 4 of the proposed structures.", "reaction": "Rh(hfac)(CO)2(g) → Rh(hfac)(CO)2*", "its_energy_eV": {"covered": {"rev-vdW-DF2": -2.98, "r²SCAN+rVV10": -3.83, "optB88-vdW": -3.15, "RPBE": -1.07, "range": "2.76 eV, 100% of their mean size (0.85 eV without RPBE)", "signs": "agree"}, "clean": {"rev-vdW-DF2": -3.38, "r²SCAN+rVV10": -4.25, "optB88-vdW": -3.41, "RPBE": -0.41}}, "rise_from_the_clean_face_eV": {"rev-vdW-DF2": 0.4, "r²SCAN+rVV10": 0.43, "optB88-vdW": 0.26, "RPBE": -0.67, "range": "1.10 eV, 250% of their mean size (0.17 eV without RPBE)", "signs": "differ, but only by RPBE's"}, "in_rev-vdW-DF2": {"bonded": "Rh to 1 Si; O to 1 Si (×2); C to 1 Si", "bonded_on_the_clean_face": "Rh to 3 Rh; C to 1 Rh (×5); O to 1 Rh", "bonds_to_the_slab_Å": {"Rh1–Si(l)": [2.39], "O6–Si(l)": [1.73], "C7–Si(l)": [2.06], "O11–Si(l)": [1.67]}, "own_bonds_Å": {"Rh1–C2": 1.95, "C2–O3": 1.15, "Rh1–C4": 1.81, "C4–O5": 1.16, "Rh1–O6": 2.22, "O6–C7": 1.47, "C7–C8": 1.49, "C8–C10": 1.34, "C10–O11": 1.36, "C10–C12": 1.52, "C12–F13": 1.36, "C12–F14": 1.35, "C12–F15": 1.35, "C7–C16": 1.54, "C16–F17": 1.35, "C16–F18": 1.35, "C16–F19": 1.36}, "bader_charge_e": -2.21, "bader_charges_e": {"Rh1": 0.29, "C2": 1.01, "O3": -1.09, "C4": 0.98, "O5": -1.11, "O6": -1.28, "C7": -0.03, "C8": -0.0, "C10": 0.57, "O11": -1.38, "C12": 1.76, "F13": -0.61, "F14": -0.64, "F15": -0.63, "C16": 1.75, "F17": -0.65, "F18": -0.63, "F19": -0.62}, "work_function_eV": {"the_layer_alone": 5.13, "with_it": 5.08}, "structure_Å": "Rh1 0.00 0.00 3.99; C2 0.31 0.49 5.85; O3 0.46 0.60 6.98; C4 -0.39 -1.71 4.47; O5 -0.59 -2.78 4.84; O6 0.45 2.01 3.16; C7 1.44 3.02 3.52; C8 2.60 2.48 4.28; H9 2.96 3.14 5.07; C10 3.25 1.30 4.19; O11 3.04 0.29 3.31; C12 4.26 0.91 5.26; F13 3.83 -0.18 5.92; F14 5.46 0.60 4.72; F15 4.47 1.89 6.16; C16 0.71 4.00 4.47; F17 -0.47 4.40 3.95; F18 1.47 5.08 4.73; F19 0.43 3.42 5.67; Si(l) -0.36 -0.70 1.73; Si(l) -0.38 2.19 1.65; Si(l) 1.99 3.85 1.72; Si(l) 3.28 0.19 1.66"}, "notes": ["Rh(hfac)(CO)2* is bound differently on the clean face (Rh to 3 Rh; C to 1 Rh (×5); O to 1 Rh), so the two faces' values are of unlike states."], "notes_on_the_results": {"doubts": ["Rh(hfac)(CO)2* moves an atom of the slab or the layer by 1.2 Å, so it doesn't simply lie on the face as that was cut."]}, "run_times": ["a search for a fragment's layers with the learned potential PET-MAD (133 atoms): 6,800 s on 16 vCPUs (Intel Xeon).", "anneals by molecular dynamics, and relaxations with a learned potential, and not DFT (116 atoms): 136 s on one shared H100.", "relaxations with a learned potential, and not DFT, 2 runs (116 to 135 atoms): 2 to 63 s each on one shared H100.", "rev-vdW-DF2 relaxation of a slab in our DFT code, 9 runs (116 to 135 atoms): 105 to 1,560 s each on 16 vCPUs (AMD EPYC, Intel Xeon).", "rev-vdW-DF2 single point on a slab in our DFT code, with a search for lower electronic states, 3 runs (116 atoms): 72 to 1,750 s each on 16 vCPUs (AMD EPYC, Intel Xeon).", "a search for a fragment's poses with the learned potential PET-MAD (135 atoms): 3,705 s on 16 vCPUs (AMD EPYC).", "r²SCAN+rVV10 single point on a slab in our DFT code, with a search for lower electronic states, 2 runs (116 to 135 atoms): 1,020 to 1,183 s each on 16 vCPUs (Intel Xeon).", "optB88-vdW single point on a slab in our DFT code, with a search for lower electronic states, 2 runs (116 to 135 atoms): 141 to 150 s each on 16 vCPUs (AMD EPYC, Intel Xeon).", "RPBE single point on a slab in our DFT code, with a search for lower electronic states, 2 runs (116 to 135 atoms): 171 to 378 s each on 16 vCPUs (Intel Xeon).", "a run of our DFT code that needed more memory, 2 runs (135 atoms): 359 to 807 s each on 16 vCPUs (AMD EPYC, Intel Xeon).", "rev-vdW-DF2 single point on a slab in our DFT code, with a search for lower electronic states, 2 runs (135 atoms): 518 to 752 s each on 32 vCPUs (AMD EPYC).", "rev-vdW-DF2 force constants of an adsorbate by finite differences in our DFT code, 4 runs (135 atoms): 1,662 to 3,104 s each on 16 vCPUs (AMD EPYC, Intel Xeon)."]}